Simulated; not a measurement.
{"formula": "Zn4GaAl", "space_group": "Pmmm", "property": "electric field gradients and quadrupole couplings", "method": {"name": "r²SCAN", "program": "dft", "known_error": "In our tests on 74 crystals, 83 quadrupole couplings of various elements lay typically 10% from the measured ones, and within 25% four times in five, though small ones can be far off."}, "notes": ["The gradients are for atoms at rest. Vzz is the tensor's principal value of largest size. A coupling is the size of eQVzz/h, for the isotope's tabulated quadrupole moment Q (Stone, IAEA, INDC(NDS)-0833, 2021). A site's number counts its element's sites in the structure's order."], "caution": "Some of these results are doubtful; see the notes after them.", "values": {"sites": {"Zn1": {"Vzz_1e21_V_per_m2": 1.1, "asymmetry": 0.43, "isotope": "67Zn", "quadrupole_coupling_size_MHz": 3.25, "highest_NQR_line_MHz": 0.942}, "Zn2": {"Vzz_1e21_V_per_m2": -1.6, "asymmetry": 0.91, "isotope": "67Zn", "quadrupole_coupling_size_MHz": 4.71, "highest_NQR_line_MHz": 1.27}, "Ga": {"Vzz_1e21_V_per_m2": 2.51, "asymmetry": 0.76, "isotope": "69Ga", "quadrupole_coupling_size_MHz": 10.4, "highest_NQR_line_MHz": 5.66}, "Al": {"Vzz_1e21_V_per_m2": -0.54, "asymmetry": 0.25, "Vzz_axis": "along c (towards a neighbouring Zn)", "isotope": "27Al", "quadrupole_coupling_size_MHz": 1.9, "highest_NQR_line_MHz": 0.563}}}, "structure": {"cell": {"a": 2.874, "b": 3.912, "c": 8.104}, "sites": [["Zn", "2q", 0, 0, 0.3339], ["Zn", "2t", 0.5, 0.5, 0.1684], ["Ga", "1a", 0, 0, 0], ["Al", "1h", 0.5, 0.5, 0.5]], "relaxed_in": "r²SCAN", "starting_structure": "a calculated one from the Alexandria database"}, "ground_state": {"method": "r²SCAN", "program": "dft", "energy_above_hull_meV_per_atom": 54, "magnetic_order": "none"}, "notes_on_the_results": {"notes": ["At Al, a coarser mesh of k-points changes the gradient by 14%.", "By Löwdin's projections, Al's p orbital along the axis of Vzz holds 1.13 electrons, and the two across it 0.97 each on average. These counts move charge from anions to cations, so they compare only between sites with like neighbours, and to about 0.03 electron. In our tests an imbalance of under 0.2 electron followed the gradient poorly.", "At Zn1, Zn2 and Ga, a coarser mesh of k-points may change the gradient by up to a quarter, or by 0.04 × 10²¹ V/m² where it is small.", "Where the asymmetry is near 1, Vzz's sign and axis say little."]}, "run_times": {"this_property": ["r²SCAN single point with electric field gradients (6 atoms, 4,200 k-points): 15 s on 16 vCPUs (AMD EPYC).", "r²SCAN single point with electric field gradients (6 atoms, 2,040 k-points): 27 s on 4 vCPUs (AMD EPYC).", "r²SCAN single point (6 atoms, 980 k-points): 16 s on 4 vCPUs (AMD EPYC).", "Together these used 6.9 vCPU-minutes."]}}